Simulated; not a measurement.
{"series": "Guests making the same hops into vacancies of amorphous WN, in which only the guest changes", "guest": "Bi", "host": "amorphous WN", "what": "One Bi atom on a site of W, hopping into a vacancy of that site's element beside it. A real glass needn't diffuse by vacancies, which can close up, above all when it's warm.", "method": "Plane-wave PAW DFT in our DFT code, in neutral cells at the host's own lattice, with a Gaussian smearing of 0.1 eV and no vibrational terms. r²SCAN relaxed the atoms to about 0.025 eV/Å, and ran climbing-image elastic bands to 0.06, at the one k-point (¼, ¼, ¼) and without the program's default test that a top has only one unstable direction. Its energies are single points with a search for lower electronic states, on a shifted 2×2×2 mesh, with a smooth cutoff centred on 510 eV, and are extrapolated to no smearing. PBEsol and RPBE have the same structures, scaled to the host's volume in that functional, with no relaxation or search of their own, so a very low barrier can come out negative. They start from r²SCAN's state, or for a foreign guest from V to Ni afresh, with a moment on it.", "search": "The learned potential PET-MAD-S 1.6 tried 24 random vacancies, each with up to three of its nearest like atoms. 24 stayed open at both ends of a hop with a barrier, and each took its easiest such hop. r²SCAN ran 12 of them for the host's own atom, and these are among those that it confirmed. So they aren't a fair sample of all its sites, and probably favour that atom over a guest. A guest starts from that atom's band. The potential also relaxed three bowed paths for it, and r²SCAN ran the lowest that went another way, if that was about as low. Other neighbours' hops, and the vacancy's way back round the guest, weren't tried.", "definitions": "The substitution energy is that of exchanging a host atom for the guest, with both elements as reservoirs. It and the binding count from any lower state to which the host relaxed once its atom was put back (host_settled_by_eV). A vacancy's formation energy is against its own element too. The binding is positive where the guest makes the vacancy cheaper to form. The barrier is the path's top over its start. The activation over the host's own atom is the guest's barrier, less that atom's on the same hop and less the binding. An element's reference is its crystal, relaxed in each functional: rhombohedral Bi; body-centred cubic W. A rate is (kT/h) exp(−barrier/kT), with that prefactor assumed, for a guest that is already at the start. It ignores the hop back, and so is no rate of diffusion. Neighbours lie within 0.45 Å of the sum of the two covalent radii. Charges and volumes are Bader's, and are null where the program warned of unstable basins at or beside the guest, and for Be, whose charges proved erratic. Moments are Hirshfeld's, and in a host that is otherwise no magnet a small one on the cell alone may be an artefact. atoms_near lists those within 3.6 Å of the guest, by their x, y and z from it in Å. band is at the one k-point, and gives each image's distance of the guest from its start in Å, and its energy in eV. Of the other bands, an unfinished one was usually stopped as too high, so its top is no saddle, and one to no well ends under 0.05 eV below its top. band's_warnings are the program's own codes. estimated_change_at_a_relaxed_volume_eV comes from the pressures and the bulk modulus, and isn't included in any value.", "lab_check": "This sort of host hasn't been checked. In metallic glasses, changes between guests in the main method's mean activation over the host's own atom missed those in measured activation energies of diffusion by 105% of their size.", "known_errors": "Sites differ, and one guest's barriers in one host scatter by a median 60% of their mean. A missed path leaves a barrier too high. Twice as many bowed paths from another seed moved 48 barriers by a mean of 0.000 eV (0.0% of their mean size). Going from the one k-point to the mesh moved 1309 barriers of voids and vacancies by a mean of 0.05 eV (5% of their mean size), and a 3×3×3 mesh then moved 16 voids' barriers by a mean of 0.02 eV (1% of their mean size). VASP's r²SCAN, on the same structures, differed from 23 barriers by a mean of 0.005 eV (0.5% of their mean size). The test of a top's order left 13 voids' barriers unchanged, 12 of them in metallic glasses. Three more, in trial cells of nitrides, gave no comparison, as the repeat found a lower start. No larger cell was tried.", "the_host": {"cells": "3 periodic cells with no surface, chosen from four or five for a low energy and no strong Bragg peak, though so small a cell can be partly ordered or demixed. Learned potentials quenched them from the melt (NEP89, under 1 GPa, at about 200 and 500 K/ps; PET-MAD-S 1.6 at about 300 K/ps), with springs to keep hot anions from pairing. The learned PET-MAD-S 1.6 annealed each briefly and kept whichever of 360 or more local disturbances, swaps of unlike atoms among them, lowered it, and r²SCAN relaxed it to about zero stress. Such a glass can still settle further, and a deposited film can be more porous, less pure or crystalline.", "atoms_in_a_cell": {"N": 56, "W": 56}, "in_r²SCAN_without_spin": {"density_g_cm3": 14.01, "one_cell's_rough_bulk_modulus_GPa": 280, "states_at_the_Fermi_level_per_eV_and_atom": 0.3, "mean_Bader_charges_e": {"N": -1.47, "W": 1.47}}}, "over_the_hops": {"on_W_sites": {"substitution_energy_eV": {"count": 4, "mean": {"r²SCAN": 3.67, "PBEsol": 3.45, "RPBE": 3.34}, "r²SCAN's_range": [2.62, 4.79], "r²SCAN's_standard_error": 0.46, "methods'_agreement_beyond_0.05_eV": {"on_each_member's_sign": {"agree": 4, "disagree": 0}, "on_each_pair's_order": {"agree": 6, "disagree": 0}}}, "binding_to_the_vacancy_eV": null, "barrier_eV": {"count": 1, "mean": {"r²SCAN": 0.94, "PBEsol": 0.76, "RPBE": 0.89}, "methods'_agreement_beyond_0.05_eV": {"on_each_member's_sign": {"agree": 1, "disagree": 0}}}, "activation_over_the_host's_own_atom_eV": null}}, "hops": [{"hop": 1, "cell": 1, "between_sites_of": "W", "no_binding": "Beside the vacancy the guest led to an arrangement that is lower for the host's own atom too, and that gain would count as binding.", "barrier_eV": {"r²SCAN": 0.94, "PBEsol": 0.76, "RPBE": 0.89}, "end_over_start_eV": {"r²SCAN": 0.48, "PBEsol": 0.22, "RPBE": 0.4}, "substitution_energy_eV": {"r²SCAN": 2.62, "PBEsol": 2.6, "RPBE": 2.33}, "barrier_of_the_host's_own_atom_eV": {"r²SCAN": 0.86, "PBEsol": 0.86, "RPBE": 0.79}, "vacancy's_formation_energy_with_no_guest_eV": {"PBEsol": 2.28, "RPBE": 1.37}, "log10_of_the_hop's_rate_per_s": {"100 °C": {"r²SCAN": 0.2, "PBEsol": 2.7, "RPBE": 0.9, "spread": 2.5}, "400 °C": {"r²SCAN": 6.1, "PBEsol": 7.5, "RPBE": 6.5, "spread": 1.4}}, "in_r²SCAN": {"with_no_vacancy": {"distance_from_the_site_Å": 0.8, "neighbours": {"N": {"count": 2, "shortest_Å": 2.28, "mean_Å": 2.31}, "W": {"count": 10, "shortest_Å": 2.84, "mean_Å": 3.16}}, "charge_e": 0.61, "volume_Å³": 19.2, "moment_μB": 0.0}, "at_the_start": {"neighbours": {"N": {"count": 2, "shortest_Å": 2.29, "mean_Å": 2.32}, "W": {"count": 9, "shortest_Å": 2.83, "mean_Å": 3.14}}, "charge_e": 0.67, "volume_Å³": 19.6, "moment_μB": 0.0}, "at_the_top": {"neighbours": {"N": {"count": 3, "shortest_Å": 2.28, "mean_Å": 2.3}, "W": {"count": 6, "shortest_Å": 2.75, "mean_Å": 3.01}}, "charge_e": 1.12, "volume_Å³": 18.7, "moment_μB": 0.0}, "moving_most_across_the_top": "the guest", "at_the_end": {"neighbours": {"N": {"count": 4, "shortest_Å": 2.26, "mean_Å": 2.4}, "W": {"count": 9, "shortest_Å": 2.86, "mean_Å": 3.19}}, "charge_e": 1.13, "volume_Å³": 17.9, "moment_μB": 0.0}, "jump_Å": 3.03, "neighbours_left_behind": 7, "other_atoms_that_moved_over_1_Å": [], "band": [[0.0, 0.0], [0.2, 0.08], [0.4, 0.06], [0.7, 0.26], [1.1, 0.54], [1.4, 0.85], [1.6, 0.92], [1.9, 0.88], [2.4, 0.75], [2.9, 0.51], [3.0, 0.49]], "moved_with_spin": false, "rise_in_the_cell's_pressure_from_start_to_top_GPa": -0.22, "estimated_change_at_a_relaxed_volume_eV": {"barrier": 0.02}}}, {"hop": 2, "cell": 1, "between_sites_of": "W", "no_barrier": "From both sites the guest relaxed to within 1 Å of one place, so it makes no hop between them.", "no_binding": "The guest's places with and without the vacancy are 1.3 Å apart, so the difference between two sites might count as binding.", "substitution_energy_eV": {"r²SCAN": 3.36, "PBEsol": 3.03, "RPBE": 2.97}, "barrier_of_the_host's_own_atom_eV": {"r²SCAN": 0.85, "PBEsol": 0.78, "RPBE": 0.73}, "vacancy's_formation_energy_with_no_guest_eV": {"r²SCAN": 1.59, "PBEsol": 1.97, "RPBE": 1.27}, "in_r²SCAN": {"with_no_vacancy": {"distance_from_the_site_Å": 0.6, "neighbours": {"N": {"count": 4, "shortest_Å": 2.25, "mean_Å": 2.4}, "W": {"count": 8, "shortest_Å": 2.91, "mean_Å": 3.14}}, "charge_e": 1.02, "volume_Å³": 18.6, "moment_μB": 0.0}, "at_the_start": {"neighbours": {"N": {"count": 3, "shortest_Å": 2.18, "mean_Å": 2.33}, "W": {"count": 6, "shortest_Å": 2.99, "mean_Å": 3.21}}, "charge_e": 1.16, "volume_Å³": 20.1, "moment_μB": 0.0, "atoms_near": "N -0.72 -1.18 1.69; N -0.80 -1.48 -1.71; N 1.59 0.69 1.68; N -2.75 0.63 -0.02; W 2.50 1.64 0.08; N 2.88 -0.46 -0.72; W -0.99 0.11 -2.93; W -0.19 3.00 -0.79; W 0.67 2.46 1.81; W -0.86 -3.08 1.28; N -1.16 3.10 1.10; W 1.46 1.26 -2.95; N -0.45 2.30 -2.68"}}}, {"hop": 3, "cell": 2, "between_sites_of": "W", "no_barrier": "From both sites the guest relaxed to within 1 Å of one place, so it makes no hop between them.", "no_binding": "The guest's places with and without the vacancy are 1.4 Å apart, so the difference between two sites might count as binding.", "doubts": ["At the start, the guest lies over 1 Å from its place in the hop of the host's own atom."], "substitution_energy_eV": {"r²SCAN": 3.89, "PBEsol": 3.53, "RPBE": 3.72}, "barrier_of_the_host's_own_atom_eV": {"r²SCAN": 1.75, "PBEsol": 1.77, "RPBE": 1.7}, "vacancy's_formation_energy_with_no_guest_eV": {"r²SCAN": 1.21, "PBEsol": 1.61, "RPBE": 0.85}, "in_r²SCAN": {"with_no_vacancy": {"distance_from_the_site_Å": 0.8, "neighbours": {"N": {"count": 4, "shortest_Å": 2.26, "mean_Å": 2.36}, "W": {"count": 8, "shortest_Å": 2.95, "mean_Å": 3.2}}, "charge_e": 1.4, "volume_Å³": 17.3, "moment_μB": 0.0}, "at_the_start": {"neighbours": {"N": {"count": 2, "shortest_Å": 2.23, "mean_Å": 2.27}, "W": {"count": 6, "shortest_Å": 3.15, "mean_Å": 3.34}}, "charge_e": 1.35, "volume_Å³": 21.8, "moment_μB": 0.0, "atoms_near": "N 1.47 1.68 0.10; N 1.99 -0.86 0.81; N 0.25 0.37 -2.73; N -2.10 -1.96 -0.20; N -2.49 0.85 1.55; W 1.93 -2.44 -0.51; W 0.95 -1.52 -2.67; N 0.15 1.41 2.90; N -1.44 2.86 -0.67; N 0.40 -3.29 0.15; W -2.82 -1.11 1.44; W 0.90 2.76 1.75; W 3.27 0.81 0.54; N 0.70 -1.82 2.81; N -1.23 -1.66 -2.80; W -0.83 -3.11 -1.42"}}}, {"hop": 4, "cell": 3, "between_sites_of": "W", "no_barrier": "From both sites the guest relaxed to within 1 Å of one place, so it makes no hop between them.", "no_binding": "The guest's places with and without the vacancy are 2.1 Å apart, so the difference between two sites would count as binding.", "doubts": ["At the start, the guest lies over 1 Å from its place in the hop of the host's own atom."], "substitution_energy_eV": {"r²SCAN": 4.79, "PBEsol": 4.62, "RPBE": 4.34}, "barrier_of_the_host's_own_atom_eV": {"r²SCAN": 1.4, "PBEsol": 1.37, "RPBE": 1.48}, "vacancy's_formation_energy_with_no_guest_eV": {"r²SCAN": 0.33, "PBEsol": 0.96, "RPBE": -0.12}, "in_r²SCAN": {"with_no_vacancy": {"distance_from_the_site_Å": 0.3, "neighbours": {"N": {"count": 5, "shortest_Å": 2.17, "mean_Å": 2.46}, "W": {"count": 8, "shortest_Å": 2.76, "mean_Å": 3.09}}, "charge_e": 0.95, "volume_Å³": 17.4, "moment_μB": 0.0}, "at_the_start": {"neighbours": {"N": {"count": 3, "shortest_Å": 2.22, "mean_Å": 2.37}, "W": {"count": 6, "shortest_Å": 2.98, "mean_Å": 3.22}}, "charge_e": 1.3, "volume_Å³": 18.8, "moment_μB": 0.0, "atoms_near": "N 0.22 1.77 1.32; N -2.18 0.40 -0.35; N 0.97 -0.82 2.31; N 1.63 -1.48 -1.54; N 0.74 -2.67 0.50; N -1.07 -1.97 -1.84; N -1.83 -1.38 1.82; W 0.29 -0.71 -2.88; W 2.70 0.32 -1.30; W 2.06 1.00 2.17; W -2.37 -0.34 -2.21; W -0.24 -2.45 2.35; W 2.55 -2.03 1.32"}}}], "run_times": ["r²SCAN relaxations and elastic bands in our DFT code, for a hop into a vacancy, 4 runs (111 atoms): 33 to 55 s each on one H200.", "searches for lower electronic states, and single points in r²SCAN, PBEsol and RPBE, in our DFT code, 5 runs (111 to 112 atoms): 30 to 101 s each on one H200.", "a search for paths on the learned potential PET-MAD-S 1.6, 4 runs (111 atoms): 57 to 783 s each on 4 vCPUs (AMD EPYC, Intel Xeon).", "r²SCAN relaxations and elastic bands in our DFT code, for a hop into a vacancy, 4 runs (111 atoms): 126 to 1,198 s each on 16 vCPUs (AMD EPYC, AMD EPYC 9755).", "searches for lower electronic states, and single points in r²SCAN, PBEsol and RPBE, in our DFT code, 8 runs (111 to 112 atoms): 547 to 2,380 s each on 16 vCPUs (AMD EPYC, AMD EPYC 9755, AMD EPYC 9R45, Intel Xeon, Intel Xeon 6975P-C).", "r²SCAN relaxations in our DFT code, of a guest on the host's site, 4 runs (112 atoms): 105 to 170 s each on 8 vCPUs (AMD EPYC).", "r²SCAN relaxation of an element's crystal in our DFT code, 2 runs (1 to 2 atoms): 9 to 18 s each on 8 vCPUs (AMD EPYC).", "PBEsol relaxation of an element's crystal in our DFT code, 2 runs (1 to 2 atoms): 7 to 12 s each on 8 vCPUs (AMD EPYC).", "RPBE relaxation of an element's crystal in our DFT code, 2 runs (1 to 2 atoms): 8 to 13 s each on 8 vCPUs (AMD EPYC).", "searches for lower electronic states, and single points in r²SCAN, PBEsol and RPBE, in our DFT code, 2 runs (112 atoms): 30 to 36 s each on one H100."]}